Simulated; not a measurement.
{"formula": "Pb3TiO5", "space_group": "P2_1", "property": "electric field gradients and quadrupole couplings", "method": {"name": "r²SCAN", "program": "dft", "known_error": "In our tests on 74 crystals, 83 quadrupole couplings of various elements lay typically 10% from the measured ones, and within 25% four times in five, though small ones can be far off."}, "notes": ["The gradients are for atoms at rest. Vzz is the tensor's principal value of largest size. A coupling is the size of eQVzz/h, for the isotope's tabulated quadrupole moment Q (Stone, IAEA, INDC(NDS)-0833, 2021). A site's number counts its element's sites in the structure's order.", "Spin–orbit coupling is left out, which can move the gradients at and beside Pb. In our tests it moved some heavy elements' by next to nothing, and Bi's in Bi₂Se₃ by over half.", "We haven't compared a gradient at Pb1, Pb2 and Pb3 with measurement, so the known error doesn't cover it.", "The remaining notes are on the crystal's structure and ground state.", "In a wide-gap oxide of Ti, V, Nb, Ta, Mo or W, the gap in r²SCAN is typically 0 to 15% below the measured edge of absorption, by our tests.", "With spin–orbit coupling a gap in r²SCAN is usually too narrow, so it needn't be nearer the real one than the gap without."], "caution": "Some of these results are doubtful; see the notes after them.", "structure": {"cell": {"a": 5.46, "b": 10.558, "c": 5.651, "beta": 93.64}, "sites": [["Pb", "2a", 0.022, 0, 0.0097], ["Pb", "2a", 0.0094, 0.2711, 0.5023], ["Pb", "2a", 0.4728, 0.5168, 0.5487], ["Ti", "2a", 0.4714, 0.2794, 0.0465], ["O", "2a", 0.1435, 0.9558, 0.3947], ["O", "2a", 0.2014, 0.8154, 0.9012], ["O", "2a", 0.3267, 0.36, 0.7862], ["O", "2a", 0.3192, 0.3473, 0.2959], ["O", "2a", 0.4117, 0.1118, 0.0398]], "relaxed_in": "r²SCAN", "starting_structure": "a calculated one from the Open Quantum Materials Database"}, "values": {"sites": {"Pb1": {"Vzz_1e21_V_per_m2": -32.4, "asymmetry": 0.5}, "Pb2": {"Vzz_1e21_V_per_m2": -34.7, "asymmetry": 0.82}, "Pb3": {"Vzz_1e21_V_per_m2": -38.8, "asymmetry": 0.55}, "Ti": {"Vzz_1e21_V_per_m2": 2.52, "asymmetry": 0.39, "Vzz_axis": "at 86° to its shortest bond (to O)", "isotope": "49Ti", "quadrupole_coupling_size_MHz": 15.1, "highest_NQR_line_MHz": 3.18}, "O1": {"Vzz_1e21_V_per_m2": -5.08, "asymmetry": 0.41, "isotope": "17O", "quadrupole_coupling_size_MHz": 3.15, "highest_NQR_line_MHz": 0.915}, "O2": {"Vzz_1e21_V_per_m2": 3.28, "asymmetry": 0.87, "isotope": "17O", "quadrupole_coupling_size_MHz": 2.03, "highest_NQR_line_MHz": 0.548}, "O3": {"Vzz_1e21_V_per_m2": 2.75, "asymmetry": 0.4, "isotope": "17O", "quadrupole_coupling_size_MHz": 1.7, "highest_NQR_line_MHz": 0.496}, "O4": {"Vzz_1e21_V_per_m2": -2.86, "asymmetry": 0.85, "isotope": "17O", "quadrupole_coupling_size_MHz": 1.77, "highest_NQR_line_MHz": 0.48}, "O5": {"Vzz_1e21_V_per_m2": -1.72, "asymmetry": 0.43, "isotope": "17O", "quadrupole_coupling_size_MHz": 1.06, "highest_NQR_line_MHz": 0.309}}}, "ground_state": {"method": "r²SCAN", "program": "dft", "energy_above_hull_meV_per_atom": 32, "magnetic_order": "none"}, "notes_on_the_results": {"notes": ["Where the asymmetry is near 1, Vzz's sign and axis say little."]}, "run_times": {"this_property": ["r²SCAN single point with electric field gradients (18 atoms, 128 k-points): 11 s on 16 vCPUs (AMD EPYC)."]}}